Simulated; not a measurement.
{"material": "amorphous SiO₂/largely crystalline HfO₂ with an oxide layer of 50% Ba and 50% Ca", "family": "dipole layers between amorphous silica and largely crystalline hafnia", "design": {"dopant": "Ca", "codopant": "Ba", "share": 50}, "added_cations_1e14_per_cm2": {"Ba": 3.63, "Ca": 3.63}, "method": "Learned potentials made this structure. NEP89 quenched the two films, and PET-MAD relaxed them, and then, with every mass set to 25 u, melted the middle of the stack at 5000 K, held it at 3200 K for 4.5 ps, cooled it to 1400 K in 9 ps and then to 100 K, and relaxed it. r²SCAN at 500 eV (PAW, Γ point, dipole correction) then relaxed it for up to 12 steps, towards 0.12 eV/Å. Atoms tagged 0 stayed where the potentials put them, and those tagged 2 moved as one body. The undoped stacks' and crystalline oxides' values were calculated beforehand in the DFT code, with the same PAW files. A threshold shift is the vacuum step of a blank, which is the same stack with a layer of HfO₂, less this stack's.", "check_against_measurements": "This method missed its check: for six elements, differences between mean shifts were 0.32 V off, where 0.25 was allowed and predicting no change gives 0.44. That supports a large change's direction, and not its size. The other quantities are unchecked. No measured shift was compared for Ba. No measured shift was compared for Ca.", "limits": "There is no silicon channel, gate metal or fixed charge, and the layer was put at the interface by hand. The potentials have no explicit long-range electrostatics. PET-MAD's energies favour large dipoles more than r²SCAN's do, so it probably exaggerates differences between layers. The slab's free faces can set its gap. The melt's height is fixed by an assumed volume for each oxide, which the added thickness mostly repeats.", "note": "This is one small glass. Its step scatters from glass to glass by 0.6 to 1.2 V, depending on the layer, so only the mean of many is a prediction. A state's shares are as the DFT code divides it among the atoms, and another division would give other shares.", "zero_of_the_shifts": "The blank only adds HfO₂ to HfO₂, which should shift nothing, yet its vacuum step lies 0.26 ± 0.05 V from that of the stack with no layer, for an unknown cause. So the zero of these shifts is unsure by about that much, and those from the blank were mostly more negative than the measured ones.", "threshold_shift_of_all_cells_V": {"mean": -1.093, "standard_error": 0.077, "cells": 128, "mean_from_the_stack_with_no_layer": -0.828}, "r2SCAN": {"vacuum_step_hafnia_less_silica_eV": 0.508, "slab_gap_eV": 3.311, "highest_filled_state_shares": {"O": 0.95, "Si": 0.0, "Hf": 0.05, "Ba": 0.0, "Ca": 0.0}, "lowest_empty_state_shares": {"O": 0.66, "Si": 0.28, "Hf": 0.0, "Ba": 0.05, "Ca": 0.01}, "threshold_shift_V": -2.183, "largest_force_left_eV_per_angstrom": 1.901, "dopants": {"Ba": {"effective_coordination_number": 5.21, "oxygen_bond_angstrom": 2.71, "share_of_its_oxygens_on_Si": 0.77, "share_of_its_oxygens_on_Hf": 0.5}, "Ca": {"effective_coordination_number": 4.77, "oxygen_bond_angstrom": 2.312, "share_of_its_oxygens_on_Si": 0.47, "share_of_its_oxygens_on_Hf": 0.6}}, "Si_O_Si_bridges": 41, "oxygens_on_one_Si": 14, "O_O_bonds": 0}, "structure_from_the_learned_potentials": {"cell_angstrom": [10.5, 10.5, 29.0], "elements": "O O O Si O O O Si Si Si O O O O Si O O O O O O O O O O Si Si O O O Si Si O Si O O Si O O O Si Si Si O Si O O Si O O O O O O O O Si O Si O O Si Si O Si O Si Si O Si O O O Hf O O Hf O O Hf O O O Hf O O Hf Hf Hf O O Hf Hf O O O Hf Hf O O O O O O O Hf O Hf Hf Hf O O O O O O O Hf O O Hf O O Hf O Hf O O O Hf Hf O Hf O O O O O O O O Hf Hf O O Ba O Ca O O Ba O Ba O Ca O Ba Ca Ca O", "tags": "1001110110101101100000101001101011100010000010100111001000101100001101112212211111121222211122112122221221111212122211112211211111112121122221211111111111111111", "positions_angstrom": [[6.284, 8.886, 12.151], [8.244, 7.063, 5.073], [1.873, 1.411, 6.892], [5.988, 7.684, 16.993], [1.006, 9.33, 13.976], [2.186, 6.036, 10.052], [1.326, 9.439, 7.161], [6.519, 5.503, 10.363], [10.143, 2.877, 9.499], [7.905, 9.722, 8.368], [8.641, 5.081, 14.198], [9.821, 8.393, 6.351], [7.38, 5.414, 11.718], [4.588, 9.159, 10.137], [4.308, 3.884, 6.281], [1.748, 4.788, 12.356], [5.776, 4.059, 10.011], [9.495, 9.501, 8.698], [7.973, 9.884, 5.158], [5.726, 4.216, 5.558], [7.394, 2.097, 5.425], [3.8, 10.243, 7.386], [7.985, 3.041, 12.503], [7.485, 3.846, 7.474], [7.409, 5.97, 9.108], [7.238, 3.66, 5.862], [0.405, 1.994, 6.641], [1.032, 3.512, 9.992], [5.67, 6.916, 10.54], [1.698, 5.361, 7.628], [5.979, 8.547, 10.598], [2.68, 9.256, 8.009], [3.449, 3.849, 10.542], [2.628, 9.447, 13.777], [9.542, 1.843, 10.588], [7.784, 0.582, 7.487], [1.443, 4.853, 6.097], [3.001, 4.612, 5.587], [5.329, 6.625, 15.931], [8.394, 4.509, 5.083], [8.338, 4.94, 8.332], [3.43, 1.327, 7.282], [1.965, 6.646, 8.567], [0.536, 7.417, 8.624], [7.368, 9.814, 13.004], [4.382, 4.26, 7.885], [9.182, 4.17, 9.438], [0.031, 8.687, 7.754], [7.431, 8.528, 7.33], [2.262, 9.732, 9.554], [6.102, 4.43, 13.747], [7.235, 6.976, 17.796], [0.649, 3.451, 6.005], [0.347, 5.81, 5.294], [7.131, 9.318, 9.726], [4.195, 2.248, 6.194], [9.213, 5.822, 5.609], [9.158, 5.789, 7.236], [7.592, 4.534, 13.106], [9.852, 1.128, 5.761], [3.708, 0.949, 11.241], [1.991, 4.548, 10.815], [8.248, 0.815, 5.934], [3.086, 7.684, 7.948], [8.273, 8.459, 5.914], [10.147, 2.132, 8.037], [3.36, 9.998, 10.804], [4.359, 3.421, 9.279], [3.798, 1.894, 8.754], [8.912, 1.779, 12.127], [2.75, 9.144, 12.089], [6.532, 0.153, 14.108], [9.147, 0.98, 21.651], [5.223, 9.817, 22.352], [5.697, 2.368, 15.922], [3.95, 2.674, 23.55], [5.422, 6.137, 22.039], [3.43, 8.207, 14.446], [9.506, 7.905, 21.203], [3.819, 4.496, 19.417], [9.692, 5.777, 19.781], [7.482, 4.11, 17.897], [7.736, 1.108, 17.123], [2.843, 7.7, 23.296], [2.568, 9.431, 19.554], [1.055, 4.35, 21.857], [5.316, 2.604, 22.009], [7.777, 0.937, 23.188], [0.385, 6.346, 21.839], [10.183, 2.329, 19.485], [4.88, 6.107, 19.974], [6.158, 2.59, 18.093], [2.603, 4.353, 23.159], [3.404, 9.655, 23.745], [8.967, 3.786, 21.397], [7.232, 6.927, 20.951], [10.484, 2.548, 22.116], [0.947, 2.578, 17.827], [6.022, 8.086, 22.841], [6.871, 5.925, 23.537], [3.809, 4.257, 21.514], [6.337, 4.323, 21.632], [10.213, 4.286, 17.741], [8.737, 9.458, 23.15], [1.148, 8.295, 22.387], [3.088, 7.062, 16.196], [7.592, 2.172, 19.507], [8.798, 0.703, 18.854], [8.886, 3.923, 19.311], [7.998, 7.559, 22.711], [2.973, 6.27, 18.117], [9.146, 2.607, 23.669], [4.809, 4.091, 17.748], [1.472, 2.683, 23.722], [1.573, 6.109, 23.6], [1.127, 0.691, 22.181], [5.164, 0.665, 17.869], [8.425, 7.564, 19.366], [7.883, 0.496, 11.946], [2.341, 1.117, 18.324], [10.234, 9.787, 21.588], [3.876, 7.727, 21.638], [10.28, 7.853, 18.254], [0.84, 5.985, 18.365], [6.16, 10.494, 23.927], [3.68, 7.717, 19.583], [5.019, 9.442, 20.224], [2.008, 3.983, 18.813], [10.42, 10.162, 19.695], [4.003, 0.49, 19.497], [6.247, 0.368, 16.136], [6.707, 8.925, 16.236], [7.909, 4.251, 23.035], [4.634, 8.174, 17.761], [6.44, 0.876, 21.623], [1.76, 6.627, 20.208], [1.043, 6.302, 16.316], [6.67, 2.69, 23.518], [9.301, 5.983, 23.047], [3.826, 0.878, 21.674], [4.028, 5.965, 23.558], [1.193, 9.776, 18.143], [2.702, 1.074, 23.32], [4.786, 2.52, 19.787], [10.098, 1.43, 13.115], [4.262, 6.301, 12.983], [1.973, 8.778, 16.676], [6.864, 4.926, 15.932], [10.433, 0.686, 17.237], [7.953, 9.469, 19.251], [9.711, 8.072, 15.597], [8.621, 8.94, 13.412], [10.464, 9.482, 11.626], [3.084, 5.392, 15.001], [0.876, 4.754, 14.601], [3.095, 0.43, 14.21], [5.049, 1.991, 12.958], [0.884, 0.97, 14.868], [3.687, 3.49, 15.964], [1.484, 2.897, 15.892]]}, "structure_after_r2SCAN": {"cell_angstrom": [10.5, 10.5, 29.0], "elements": "O O O Si O O O Si Si Si O O O O Si O O O O O O O O O O Si Si O O O Si Si O Si O O Si O O O Si Si Si O Si O O Si O O O O O O O O Si O Si O O Si Si O Si O Si Si O Si O O O Hf O O Hf O O Hf O O O Hf O O Hf Hf Hf O O Hf Hf O O O Hf Hf O O O O O O O Hf O Hf Hf Hf O O O O O O O Hf O O Hf O O Hf O Hf O O O Hf Hf O Hf O O O O O O O O Hf Hf O O Ba O Ca O O Ba O Ba O Ca O Ba Ca Ca O", "tags": "1001110110101101100000101001101011100010000010100111001000101100001101112212211111121222211122112122221221111212122211112211211111112121122221211111111111111111", "positions_angstrom": [[6.512, 8.67, 12.137], [8.244, 7.063, 5.073], [1.873, 1.411, 6.892], [5.122, 7.319, 16.645], [0.824, 9.259, 13.574], [2.139, 5.952, 10.016], [1.326, 9.439, 7.161], [6.366, 5.571, 10.292], [10.058, 2.831, 9.487], [7.905, 9.722, 8.368], [8.593, 5.239, 13.842], [9.821, 8.393, 6.351], [7.079, 5.502, 11.713], [4.685, 9.458, 10.242], [4.308, 3.884, 6.281], [1.539, 4.653, 12.244], [5.715, 4.075, 9.968], [9.495, 9.501, 8.698], [7.973, 9.884, 5.158], [5.726, 4.216, 5.558], [7.394, 2.097, 5.425], [3.8, 10.243, 7.386], [8.042, 3.189, 12.287], [7.485, 3.846, 7.474], [7.388, 5.958, 9.106], [7.238, 3.66, 5.862], [0.405, 1.994, 6.641], [1.01, 3.34, 9.931], [5.508, 6.989, 10.355], [1.698, 5.361, 7.628], [5.962, 8.574, 10.611], [2.68, 9.256, 8.009], [3.387, 3.806, 10.523], [2.424, 9.131, 13.711], [9.259, 1.772, 10.405], [7.784, 0.582, 7.487], [1.443, 4.853, 6.097], [3.001, 4.612, 5.587], [4.52, 6.23, 15.608], [8.394, 4.509, 5.083], [8.338, 4.94, 8.332], [3.43, 1.327, 7.282], [1.965, 6.646, 8.567], [0.536, 7.417, 8.624], [7.101, 9.965, 13.074], [4.382, 4.26, 7.885], [9.226, 4.216, 9.42], [0.031, 8.687, 7.754], [7.431, 8.528, 7.33], [2.273, 9.625, 9.563], [6.065, 4.258, 13.752], [6.366, 6.576, 17.428], [0.649, 3.451, 6.005], [0.347, 5.81, 5.294], [7.154, 9.296, 9.713], [4.195, 2.248, 6.194], [9.213, 5.822, 5.609], [9.158, 5.789, 7.236], [7.446, 4.55, 12.997], [9.852, 1.128, 5.761], [3.164, 0.896, 11.385], [1.886, 4.448, 10.737], [8.248, 0.815, 5.934], [3.086, 7.684, 7.948], [8.273, 8.459, 5.914], [10.147, 2.132, 8.037], [3.264, 9.935, 10.88], [4.329, 3.418, 9.275], [3.798, 1.894, 8.754], [8.679, 1.778, 11.958], [2.909, 8.87, 12.086], [5.885, 0.122, 13.895], [8.125, 0.375, 21.434], [4.201, 9.212, 22.134], [4.741, 2.05, 15.696], [2.928, 2.069, 23.332], [4.4, 5.532, 21.822], [2.769, 7.7, 14.402], [8.492, 7.304, 20.981], [2.771, 3.989, 19.257], [8.687, 5.209, 19.558], [6.534, 3.506, 17.725], [6.471, 0.51, 17.038], [1.821, 7.095, 23.078], [1.566, 8.765, 19.268], [0.033, 3.745, 21.639], [4.294, 1.999, 21.792], [6.755, 0.332, 22.97], [-0.637, 5.741, 21.622], [9.177, 1.734, 19.281], [3.934, 5.541, 19.757], [5.171, 1.966, 17.988], [1.581, 3.748, 22.941], [2.382, 9.05, 23.527], [7.967, 3.204, 21.188], [6.225, 6.331, 20.709], [9.462, 1.943, 21.899], [-0.132, 1.968, 17.587], [5.0, 7.481, 22.624], [5.849, 5.32, 23.319], [2.787, 3.652, 21.296], [5.315, 3.718, 21.415], [9.24, 3.715, 17.573], [7.715, 8.853, 22.932], [0.126, 7.69, 22.169], [2.166, 6.502, 16.005], [6.587, 1.597, 19.368], [7.725, 0.105, 18.608], [7.902, 3.335, 19.134], [6.976, 6.954, 22.493], [2.047, 5.826, 17.924], [8.124, 2.002, 23.451], [3.899, 3.588, 17.652], [0.45, 2.078, 23.504], [0.551, 5.504, 23.383], [0.105, 0.086, 21.963], [3.925, 0.236, 17.541], [7.432, 6.955, 19.17], [7.514, 0.635, 11.94], [1.211, 0.504, 18.175], [9.212, 9.182, 21.37], [2.854, 7.122, 21.42], [9.35, 7.216, 18.025], [-0.096, 5.382, 18.144], [5.138, 9.889, 23.71], [2.872, 7.225, 19.354], [4.008, 8.913, 19.946], [1.181, 3.366, 18.253], [9.381, 9.542, 19.472], [2.918, -0.041, 19.256], [4.968, -0.041, 15.739], [5.728, 8.573, 15.838], [6.887, 3.646, 22.817], [3.773, 7.688, 17.487], [5.418, 0.271, 21.405], [0.807, 5.777, 20.0], [0.222, 5.667, 16.073], [5.648, 2.085, 23.3], [8.279, 5.378, 22.829], [2.804, 0.273, 21.456], [3.006, 5.36, 23.341], [0.156, 9.148, 17.928], [1.68, 0.468, 23.102], [3.744, 1.916, 19.61], [9.892, 1.327, 12.846], [3.906, 6.023, 13.024], [0.917, 8.256, 16.355], [5.511, 4.336, 16.005], [9.328, 0.064, 17.027], [6.962, 8.86, 19.062], [8.674, 7.328, 15.471], [8.471, 9.492, 13.834], [10.117, 9.448, 11.504], [2.471, 4.748, 14.917], [0.278, 4.208, 14.254], [3.195, -0.113, 14.433], [4.515, 2.132, 12.996], [-0.328, 0.224, 14.835], [2.564, 2.808, 16.063], [0.441, 2.182, 15.665]]}, "run_times": ["melt and quench of 2 cells with the learned potential PET-MAD, 64 runs (160 atoms): 1,966 to 6,242 s each on 4 vCPUs (AMD EPYC, Intel Xeon).", "r²SCAN relaxation, 128 runs (160 atoms): 118 to 1,112 s each on 16 vCPUs (AMD EPYC, Intel Xeon).", "HSE06 single point, 4 runs (160 atoms): 519 to 1,405 s each on 16 vCPUs (AMD EPYC, Intel Xeon)."]}